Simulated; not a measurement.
{"formula": "Ba6SrZr(BO3)6", "space_group": "R-3", "property": "point defect", "of": {"defect": "La on Sr's site"}, "method": {"name": "HSE06 supercell at one k-point, with the atoms held where r²SCAN left them after a search in PBEsol, and corrected for its size", "program": "VASP 6.6.1, with our DFT code for the band gap and the permittivities, and pydefect 0.10.1 for the correction"}, "notes": ["Charges from +1 to −1 were calculated, in a supercell of 64 atoms whose images lie 9.9 Å apart. There, at one mean-value k-point, away from Γ, VASP relaxed ten defect structures with PBEsol, and then, with r²SCAN, the best at each charge that the defect held. A relaxation stops, often at its first step in the second functional, once it is predicted to gain under 4 meV more in the first or 8 meV in the second, and that gain is counted. One that runs out of steps may have up to 50 meV left. The size correction (after Kumagai and Oba) uses a static permittivity of 11.6 to 12.1 by axis.", "Where La has a partly filled d or f shell, its levels are less sure, since its structures and spins come from semilocal functionals, and a hybrid too can misplace such a shell.", "Only the nearest neighbours are listed, so longer bonds may be left out.", "The remaining notes are on the crystal's structure and ground state.", "The gap in r²SCAN is typically 20 to 30% too narrow, by our tests."], "caution": "Some of these results are doubtful; see the notes after them.", "structure": {"cell": {"a": 12.982, "c": 9.627}, "sites": [["Ba", "18f", 0.0371, 0.4678, 0.3092], ["Sr", "3a", 0, 0, 0], ["Zr", "3b", 0, 0, 0.5], ["B", "18f", 0.0596, 0.1925, 0.2433], ["O", "18f", 0.0092, 0.2575, 0.1995], ["O", "18f", 0.0377, 0.8692, 0.1605], ["O", "18f", 0.0423, 0.1517, 0.3822]], "relaxed_in": "r²SCAN", "starting_structure": "a calculated one from the Materials Cloud three-dimensional crystals database, as copied in the data set Massive Atomic Diversity"}, "values": {"host_band_gap_eV": 5.88, "stable_charges": [1, 0], "further_charges_may_be_stable": true, "transition_levels": [{"charges": "+1/0", "above_valence_band_eV": 5.09, "below_conduction_band_eV": 0.79}]}, "ground_state": {"method": "r²SCAN", "program": "our DFT code", "energy_above_hull_meV_per_atom": 0, "magnetic_order": "none"}, "notes_on_the_results": {"notes": ["VASP then ran HSE06 on two of the defect's structures and on the perfect cell, with the atoms held. Those are the states that were stable in r²SCAN or might become so, with any other spin that lay lowest in PBEsol but that neither of the two could hold, and the hybrid hasn't tested any other charge. The valence-band top is the perfect cell's highest level, moved by r²SCAN's step from its k-point to the true top, and the gap of 5.9 eV is HSE06's by our DFT code.", "As the Fermi level rises through the gap, the defect's charge goes from +1 to 0. (+1/0) lies 5.09 eV above the valence-band top and 0.79 eV below the conduction-band bottom. No negative state was found to be stable in the gap (but no starting structure put a second electron into the first one's distortion).", "Counting from the valence-band top, the study from r²SCAN's energies, in the same gap, has (+1/0) at 4.46 eV. That study's energy at a charge of 0 isn't plain r²SCAN's, whose self-interaction tends to spread a carrier. The trapped electron's energy is taken from its orbital, as calculated in the same structure without that carrier.", "At a charge of +1, it has 6 O at 2.42 Å, where Sr had 6 O at 2.52 Å. At a charge of 0, with one unpaired electron and 89% of the atoms' spin on one Zr, it has 6 O at 2.39 to 2.45 Å, where Sr had 6 O at 2.52 Å.", "With self-interaction taken out, the study in r²SCAN traps an electron 1.42 eV from the conduction-band bottom, at a charge of 0. Methods can differ by half an eV or more on such a carrier, even on one structure.", "HSE06 often makes so wide a gap too narrow, by a few tenths of an eV or, in the widest, by over 2 eV, so levels may lie further from one edge or both than is given, and one just inside the true gap may be missed."], "on_the_method": {"known_error": "Twenty donors' levels were 0.13 eV from measured ones on average, but the eight deeper than 0.1 eV were 0.3 off and the worst 1.2."}}, "run_times": {"this_property": ["Our DFT code, r²SCAN single point (32 atoms, 3×3×3 k-mesh): 8 s on 4 vCPUs (AMD EPYC).", "Our DFT code, HSE06 single point with band energies (32 atoms, 3×3×3 k-mesh, bands at 2 k-points): 2.4 min on 16 vCPUs (AMD EPYC).", "Our DFT code, r²SCAN single point with band energies (32 atoms, 54 k-points, bands at 4 k-points): 21 s on 4 vCPUs (Intel Xeon 6975P-C).", "Our DFT code, r²SCAN DFPT Γ-point phonons, permittivity and Born charges with their ground state (32 atoms, 3×3×3 k-mesh, further k-points of its own for the field's response): 65 s on 16 vCPUs (AMD EPYC).", "pydefect, finite-size charge corrections, 14 runs: 2 to 3 s each on 4 vCPUs, summing to 33 s.", "Its runs, timed or not, include those on the perfect crystal, and the semilocal search for the defect's structures."]}}